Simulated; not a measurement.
{"formula": "CaLaCuSeS2", "space_group": "Cmcm", "property": "Bader charges", "method": {"name": "r²SCAN, with Bader's analysis of the density", "program": "our DFT code", "known_error": "In our tests on over 100 crystals, our DFT code's and VASP's mean charges of an element differed by 0.01 e in the median, and by about 0.3 e at most, in perchlorates, where our DFT code's match a calculation with all the electrons."}, "notes": ["A Bader charge is not an oxidation state: in a salt it's usually smaller, and in an alloy it also counts how the atoms share the space.", "Our own script averages the atoms' charges, and gives any maximum of the density on a bond between two like atoms of a non-metal or metalloid to those atoms.", "The remaining notes are on the crystal's structure and ground state.", "r²SCAN puts Cu's and Ag's filled d levels too high, so such a compound's gap is typically 0.6 to 1.1 eV too narrow, and can close."], "structure": {"cell": {"a": 3.995, "b": 12.838, "c": 11.2}, "sites": [["Ca", "4c", 0, 0.2326, 0.25], ["La", "4a", 0, 0, 0], ["Cu", "4c", 0, 0.5244, 0.25], ["Se", "4c", 0, 0.9072, 0.25], ["S", "8f", 0, 0.3611, 0.5911]], "relaxed_in": "r²SCAN", "starting_structure": "a calculated one from the Open Quantum Materials Database"}, "values": {"mean_charges_e": {"Ca": 1.55, "La": 1.86, "Cu": 0.33, "Se": -1.2, "S": -1.27}, "mean_basin_volumes_Å3": {"Ca": 14.5, "La": 21.0, "Cu": 14.1, "Se": 32.4, "S": 30.8}}, "ground_state": {"method": "r²SCAN", "program": "our DFT code", "energy_above_hull_meV_per_atom": 69, "magnetic_order": "none"}, "run_times": {"this_property": ["Our DFT code, r²SCAN single point with Bader charges (12 atoms, 180 k-points): 46 s on 4 vCPUs (Intel Xeon)."]}}